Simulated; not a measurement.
{"material": "P6₃mc BeO(10-10) on Fm-3m Ir(100)", "what": "A dielectric film's permittivity, and the inverse capacitance of its ideal interface, calculated in r²SCAN+rVV10", "check_against_measurements": "The interface capacitance from this method failed its check against measurements, so it is only an ideal, abrupt interface's and shouldn't be taken for a real device's. On six measured capacitors it did worse than guessing, being about 60 m²/F too low for two of amorphous Al₂O₃, for which sapphire stood in, and from 7 too low to 9 too high for the others. The permittivities were far better than guessing, but also missed the bars that were set beforehand: the static one through a few crystals with soft modes, and the electronic one narrowly.", "cell": {"method": "Both lattices are from r²SCAN+rVV10 in VASP, and the electrode is strained to fit the film. This is the pair's smallest fit, whose faces needn't be those that would grow. The learned potential PET-MAD, with D3's dispersion, relaxed 32 placings and chose the endings and how the two lie. r²SCAN+rVV10 in our DFT code then relaxed the stack to 0.01 eV/Å, within any symmetry that it nearly had, and with the electrode's last 3 Å held where that potential left it. The DFT runs have no spin. It wasn't searched for unstable modes, and nothing tests whether the two would react.", "film": {"bulk_lattice_lengths_A": [2.689, 2.689, 4.366], "atoms": 120, "thickness_between_outer_atoms_A": 21.7, "plane_at_the_interface_before_relaxing": "3 Be and 3 O"}, "electrode": {"bulk_lattice_lengths_A": [3.833, 3.833, 3.833], "atoms": 25, "thickness_between_outer_atoms_A": 7.8, "plane_at_the_interface_before_relaxing": "5 Ir", "strain_in_the_plane": "−0.8% and −3.3%"}, "shortest_distance_across": "2.18 Å, from the electrode's Ir to the film's O"}, "definitions": "The permittivity is along the film's normal. For a film of thickness t, 1/C per area is t/(ε ε₀) plus this one interface's inverse capacitance, and a capacitor's other interface adds its own. t counts from where the film would begin if all its atoms had the density of its middle, and each Å by which that plane is moved into the film adds 11.29/ε m²/F. A negative value only means that the film acts thinner than t. The added oxide thickness is the same quantity in Å of SiO₂. The electrode's imperfect screening is included. A small part of that, the Fermi level's rise within its bands, was worked out from its levels outside the program. Here t counts from 1.27 Å above the electrode's highest atom. Our DFT code's own output counts t from the input's dielectric_boundary, midway between the two sides, and lacks that small part, so it prints another value.", "with_relaxed_ions": {"method": "r²SCAN+rVV10, on 10×2 k-points with 0.15 eV of Gaussian smearing. A charged sheet over the film draws in 3×10¹² electrons per cm², and the values come from a straight line through the potential's change in the film. The ions relax in its field, at 0 K, with the film free along its normal and in shear but clamped in its plane. Constant forces cancel those that the first relaxation left.", "program": "Our DFT code (PAW, 500 eV)", "known_error": "The permittivity was a median of 4% from measurements at room temperature, on 39 crystals, but four of the five measured above 30 came out 18 to 110% too high. The inverse capacitance failed its check, and in trials on about 40 stacks a thicker film, a tighter relaxation or an electrode's finer k-mesh moved it by up to 0.8 m²/F, but for one that then fell into another structure.", "errors_from_the_lines_bend_and_any_leak_alone": {"permittivity": 0.03, "inverse_capacitance_m2_per_F": 0.08}, "static_permittivity": 6.7, "inverse_interface_capacitance_m2_per_F": -0.8, "added_oxide_thickness_A": -0.3}, "with_frozen_ions": {"method": "r²SCAN+rVV10, on 10×2 k-points with 0.15 eV of Gaussian smearing. A charged sheet over the film draws in 3×10¹² electrons per cm², and the values come from a straight line through the potential's change in the film. The ions are frozen.", "program": "Our DFT code (PAW, 500 eV)", "known_error": "The permittivity was 5% too high on average, against 36 measured crystals. This inverse capacitance wasn't compared with measurements. A k-mesh twice as fine moved it by up to 0.3 m²/F on ten electrodes. VASP repeated it within 0.5 on five of the six stacks that had a value in both codes.", "errors_from_the_lines_bend_and_any_leak_alone": {"permittivity": 0.003, "inverse_capacitance_m2_per_F": 0.05}, "electronic_permittivity": 2.95, "inverse_interface_capacitance_m2_per_F": -0.8, "added_oxide_thickness_A": -0.3}, "bulk_crystal": {"method": "The dielectric response of the film's bulk crystal in r²SCAN+rVV10, along the film's normal, at 0 K and in a fixed cell", "program": "our DFT code", "known_error": "Against measurements, the electronic value was 5% too high on average (41 crystals). The static one was a median of 5% off (43), but up to 60% too high where a mode is soft, and over three times too high in rutile.", "pressure_at_this_lattice_GPa": -0.4, "static_permittivity": 6.71, "electronic_permittivity": 2.95}, "structure": {"about": "As relaxed above. The first 120 atoms are the film's.", "cell_in_the_plane_A": [[2.689, 0.0], [0.0, 13.099]], "symbols": "Be O Be O Be O Be O Be O Be O Be O Be O Be O Be O Be O Be O Be O Be O Be O Be O Be O Be O Be O Be O Be O Be O Be O Be O Be O Be O Be O Be O Be O Be O Be O Be O Be O Be O Be O Be O Be O Be O Be O Be O Be O Be O Be O Be O Be O Be O Be O Be O Be O Be O Be O Be O Be O Be O Be O Be O Be O Be O Be O Be O Ir Ir Ir Ir Ir Ir Ir Ir Ir Ir Ir Ir Ir Ir Ir Ir Ir Ir Ir Ir Ir Ir Ir Ir Ir", "positions_A": "1.34 4.23 37.33; 1.34 2.75 37.55; 2.69 2.20 36.92; 2.69 0.54 36.85; 2.69 4.36 35.22; 2.69 2.73 35.25; 1.34 2.20 34.50; 1.34 0.54 34.49; 1.34 4.37 32.93; 1.34 2.72 32.93; 2.69 2.19 32.16; 2.69 0.54 32.16; 2.69 4.37 30.60; 2.69 2.72 30.61; 1.34 2.19 29.83; 1.34 0.54 29.83; 1.34 4.37 28.28; 1.34 2.72 28.28; 2.69 2.19 27.50; 2.69 0.54 27.51; 2.69 4.37 25.95; 2.69 2.73 25.95; 1.34 2.19 25.18; 1.34 0.54 25.18; 1.34 4.38 23.62; 1.34 2.73 23.63; 2.69 2.19 22.85; 2.69 0.55 22.86; 2.69 4.38 21.29; 2.69 2.73 21.30; 1.34 2.20 20.53; 1.34 0.55 20.54; 1.34 4.38 18.95; 1.34 2.73 18.97; 0.00 2.20 18.21; 0.00 0.55 18.23; 0.00 4.35 16.58; 0.00 2.71 16.63; 1.34 2.11 15.91; 1.34 0.49 15.93; 1.34 8.59 37.33; 1.34 7.11 37.55; 2.69 6.56 36.92; 2.69 4.90 36.85; 2.69 8.72 35.22; 2.69 7.09 35.25; 1.34 6.57 34.50; 1.34 4.91 34.49; 1.34 8.74 32.93; 1.34 7.09 32.93; 2.69 6.56 32.16; 2.69 4.91 32.16; 2.69 8.74 30.61; 2.69 7.09 30.60; 1.34 6.56 29.83; 1.34 4.91 29.83; 1.34 8.74 28.28; 1.34 7.09 28.28; 2.69 6.56 27.50; 2.69 4.91 27.50; 2.69 8.74 25.95; 2.69 7.09 25.95; 1.34 6.56 25.17; 1.34 4.91 25.17; 1.34 8.74 23.63; 1.34 7.09 23.62; 2.69 6.56 22.84; 2.69 4.91 22.84; 2.69 8.74 21.30; 2.69 7.09 21.29; 1.34 6.56 20.51; 1.34 4.91 20.51; 1.34 8.74 18.96; 1.34 7.09 18.96; 2.69 6.56 18.18; 2.69 4.91 18.16; 0.00 8.77 16.58; 0.00 7.13 16.62; 1.34 6.56 15.88; 1.34 4.94 15.88; 1.34 12.96 37.33; 1.34 11.48 37.55; 2.69 10.93 36.92; 2.69 9.27 36.85; 2.69 13.09 35.22; 2.69 11.46 35.25; 1.34 10.93 34.50; 1.34 9.27 34.49; 1.34 13.10 32.93; 1.34 11.46 32.93; 2.69 10.92 32.16; 2.69 9.27 32.16; 2.69 13.10 30.61; 2.69 11.46 30.61; 1.34 10.92 29.83; 1.34 9.27 29.83; 1.34 13.11 28.28; 1.34 11.46 28.28; 2.69 10.92 27.51; 2.69 9.27 27.51; 2.69 13.11 25.96; 2.69 11.46 25.96; 1.34 10.92 25.18; 1.34 9.27 25.18; 1.34 13.11 23.63; 1.34 11.46 23.63; 2.69 10.92 22.86; 2.69 9.27 22.85; 2.69 13.11 21.31; 2.69 11.46 21.32; 1.34 10.92 20.55; 1.34 9.27 20.52; 1.34 0.02 18.99; 1.34 11.46 19.01; 0.00 10.92 18.25; 0.00 9.28 18.19; 0.00 13.10 16.67; 0.00 11.49 16.72; 1.34 10.97 16.02; 1.34 9.40 15.91; 1.34 12.68 6.00; 2.69 11.37 7.87; 1.34 12.67 9.85; 2.69 11.38 11.92; 1.34 12.70 13.82; 1.34 10.06 6.00; 2.69 8.75 7.87; 1.34 10.08 9.86; 2.69 8.77 11.79; 1.34 10.02 13.78; 1.34 7.44 6.00; 2.69 6.13 7.87; 1.34 7.45 9.84; 2.69 6.12 11.79; 1.34 7.41 13.60; 1.34 4.82 6.00; 2.69 3.51 7.87; 1.34 4.82 9.82; 2.69 3.54 11.78; 1.34 4.81 13.71; 1.34 2.20 6.00; 2.69 0.89 7.87; 1.34 2.19 9.85; 2.69 0.87 11.80; 1.34 2.22 13.57"}, "run_times": ["structure search with the learned potential PET-MAD and D3 (145 atoms): 450 s on 16 vCPUs (AMD EPYC).", "r²SCAN+rVV10 relaxation of the stack in our DFT code (145 atoms): 250 s on 16 vCPUs (AMD EPYC).", "r²SCAN+rVV10 gating of the stack with frozen ions in our DFT code (145 atoms): 482 s on 16 vCPUs (AMD EPYC).", "r²SCAN+rVV10 gating of the stack with relaxed ions in our DFT code (145 atoms): 1,025 s on 32 vCPUs (Intel Xeon).", "r²SCAN+rVV10 dielectric response of the bulk crystal in our DFT code (4 atoms): 13 s on 16 vCPUs (AMD EPYC)."]}